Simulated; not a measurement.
{"material": "amorphous Hf₀.₉Al₀.₁O₁.₉₅ on InAlAs₂", "family": "amorphous insulators on silicon, germanium and other cubic channels", "design": {"channel": "InAlAs2", "host": "Hf", "guest": "Al", "share": 0.1, "nitrogen": 0}, "what": "one cell of amorphous Hf₀.₉Al₀.₁O₁.₉₅", "formula": "Al4Hf31O68", "method": "Quenched from the melt with the learned potential PET-MAD, which also gave the vibrations, and relaxed with its cell in r²SCAN (our DFT code). The gap with vibrations is from one snapshot, so its difference from the gap at rest is noisy. A gap is at Γ. It passes over one filled level for every 20 anions, and up to as many empty ones that are spread over fewer than ten atoms. The optical permittivity is from r²SCAN in VASP.", "check_against_measurements": {"summary": "This method failed its check, against internal photoemission from one group on 12 channels and photoemission from seven groups on silicon. Between channels, a change in the insulator's conduction edge over the channel's valence edge was 0.68 eV off (root mean square), where 0.5 was allowed and predicting no change gives 0.70. A change of insulator was 0.69 eV off for electrons, against 0.64, and 0.87 for holes, against 0.92. Without silica, both were about twice as far off as predicting no change. Against internal photoemission, the conduction edges of insulators other than silica lay 0.5 eV too low on silicon, on average, and 0.5 eV too high on germanium. Barriers for holes were 0.7 eV too high on average, and Al₂O₃'s and HfO₂'s on silicon 0.9 to 2.3 eV too high. Nine of the alloy channels weren't compared, SiGe among them. The channel's gap, which the barrier for electrons subtracts, is unchecked, as are the density, the permittivity and the bonds.", "properties": {}}, "caveats": ["By our own rule, a cell is partly crystallised if its cations' strongest Bragg peak is over half a perfect crystal's. Glassy ones have 0.15 to 0.4 of it, and some lie between.", "The hybrid's gaps of these glasses can miss those of real films by about 2 eV either way. Silica's is 9.9 eV against a measured 8.9 (Afanas'ev and Stesmans, 2000)."], "quench_ps": 14.1, "partly_crystallised": false, "density_g_cm3": 8.668, "optical_permittivity_zz": 4.145, "gap_ev": {"r2scan": 4.726, "hse06": 5.843, "dielectric_dependent_pbe0": 6.527, "dielectric_dependent_pbe0_with_vibrations": 6.24}, "cations": {"Al": {"anions_around": 4.25, "median_bond_angstrom": 1.767}, "Hf": {"anions_around": 6.677, "median_bond_angstrom": 2.115}}, "largest_force_left_ev_angstrom": 0.017, "structure_from_learned_potential": {"lattice_angstrom": [[10.928, 0.0, 0.0], [0.0, 10.928, 0.0], [0.0, 0.0, 10.928]], "sites_fractional": [["O", 0.4077, 0.9943, 0.2923], ["O", 0.3693, 0.5964, 0.6073], ["O", 0.7301, 0.4936, 0.0457], ["O", 0.8815, 0.1663, 0.9449], ["Hf", 0.9549, 0.809, 0.1066], ["Hf", 0.1866, 0.9717, 0.6955], ["O", 0.0409, 0.7306, 0.2602], ["Hf", 0.4456, 0.46, 0.1847], ["O", 0.3622, 0.6157, 0.3213], ["O", 0.8907, 0.154, 0.3052], ["Hf", 0.4645, 0.0534, 0.8112], ["O", 0.5642, 0.9049, 0.1602], ["Hf", 0.1129, 0.3863, 0.4628], ["O", 0.0151, 0.9722, 0.0177], ["O", 0.7241, 0.5822, 0.4988], ["Hf", 0.4475, 0.7562, 0.7202], ["Hf", 0.79, 0.731, 0.7997], ["Hf", 0.4471, 0.7846, 0.2577], ["O", 0.8782, 0.5313, 0.2638], ["Hf", 0.5594, 0.5254, 0.5722], ["O", 0.765, 0.9189, 0.8921], ["Hf", 0.9454, 0.8513, 0.574], ["O", 0.7671, 0.8636, 0.6569], ["Al", 0.9497, 0.4116, 0.1812], ["O", 0.6078, 0.1516, 0.7235], ["O", 0.3236, 0.1597, 0.0679], ["O", 0.8568, 0.0957, 0.6999], ["O", 0.6112, 0.7101, 0.3259], ["O", 0.1029, 0.6783, 0.0492], ["O", 0.6512, 0.7074, 0.9198], ["Hf", 0.2599, 0.6821, 0.49], ["O", 0.3057, 0.7647, 0.15], ["O", 0.4802, 0.1599, 0.4724], ["Hf", 0.7544, 0.0261, 0.3233], ["O", 0.9573, 0.4762, 0.5154], ["O", 0.1575, 0.5952, 0.7782], ["O", 0.8967, 0.6742, 0.6545], ["O", 0.8612, 0.5435, 0.8408], ["O", 0.0852, 0.1346, 0.7808], ["O", 0.2286, 0.393, 0.6107], ["Hf", 0.0323, 0.5938, 0.9059], ["Hf", 0.59, 0.2772, 0.3734], ["Hf", 0.8295, 0.4948, 0.6542], ["Al", 0.6808, 0.7509, 0.4688], ["O", 0.5315, 0.6216, 0.1212], ["O", 0.5148, 0.9549, 0.6527], ["O", 0.021, 0.2361, 0.5423], ["Hf", 0.2246, 0.2546, 0.2113], ["O", 0.4672, 0.4178, 0.0142], ["Hf", 0.2216, 0.1957, 0.9102], ["Hf", 0.7051, 0.5966, 0.2018], ["O", 0.3646, 0.2069, 0.7667], ["O", 0.842, 0.7728, 0.4254], ["O", 0.299, 0.0731, 0.5802], ["O", 0.6693, 0.3613, 0.8676], ["O", 0.282, 0.0119, 0.8486], ["O", 0.9105, 0.3458, 0.7549], ["O", 0.872, 0.998, 0.4747], ["Hf", 0.7035, 0.038, 0.6042], ["Hf", 0.5852, 0.5275, 0.9292], ["O", 0.7102, 0.163, 0.4647], ["O", 0.2394, 0.2576, 0.4106], ["O", 0.7885, 0.7426, 0.1262], ["Al", 0.6109, 0.3103, 0.7299], ["O", 0.5472, 0.0598, 0.9775], ["O", 0.6605, 0.5761, 0.7346], ["O", 0.9309, 0.753, 0.9193], ["O", 0.1482, 0.5577, 0.3874], ["Hf", 0.4298, 0.9839, 0.4807], ["Hf", 0.922, 0.0074, 0.8618], ["O", 0.4317, 0.2695, 0.241], ["O", 0.4714, 0.39, 0.4704], ["O", 0.3551, 0.8211, 0.4234], ["O", 0.5566, 0.7237, 0.5762], ["O", 0.2236, 0.372, 0.8825], ["O", 0.2572, 0.4476, 0.1715], ["Hf", 0.4775, 0.0923, 0.1535], ["O", 0.4844, 0.8657, 0.8661], ["O", 0.0805, 0.733, 0.5139], ["Hf", 0.3599, 0.2622, 0.5749], ["O", 0.8579, 0.2942, 0.1244], ["Hf", 0.0278, 0.1018, 0.4169], ["O", 0.0614, 0.3492, 0.2811], ["O", 0.6326, 0.929, 0.4456], ["O", 0.1058, 0.2276, 0.0581], ["O", 0.0913, 0.9712, 0.529], ["O", 0.8634, 0.9628, 0.1864], ["Hf", 0.9567, 0.6311, 0.4045], ["Hf", 0.9598, 0.1295, 0.1272], ["Hf", 0.1985, 0.6309, 0.2012], ["Hf", 0.6194, 0.8726, 0.9922], ["O", 0.6147, 0.4356, 0.2742], ["Al", 0.9683, 0.2127, 0.6936], ["O", 0.6342, 0.1434, 0.2396], ["O", 0.2882, 0.8189, 0.6566], ["O", 0.4736, 0.3958, 0.7012], ["O", 0.427, 0.6104, 0.8378], ["O", 0.6887, 0.3752, 0.6032], ["Hf", 0.3003, 0.4864, 0.7685], ["O", 0.9882, 0.4591, 0.0282], ["Hf", 0.8396, 0.361, 0.9456], ["O", 0.0218, 0.8963, 0.743], ["O", 0.1154, 0.1002, 0.255]]}, "structure_after_r2scan": {"lattice_angstrom": [[10.849, 0.315, -0.18], [0.315, 10.908, 0.337], [-0.18, 0.337, 10.916]], "sites_fractional": [["O", 0.4243, 0.9911, 0.3066], ["O", 0.3779, 0.5935, 0.6051], ["O", 0.7292, 0.495, 0.0406], ["O", 0.8804, 0.1704, 0.9468], ["Hf", 0.9167, 0.8211, 0.0921], ["Hf", 0.2041, 0.9608, 0.7184], ["O", 0.0184, 0.7141, 0.2221], ["Hf", 0.4439, 0.4351, 0.1484], ["O", 0.345, 0.6345, 0.3416], ["O", 0.9085, 0.1353, 0.3081], ["Hf", 0.4616, 0.0541, 0.8075], ["O", 0.5105, 0.8892, 0.1339], ["Hf", 0.1105, 0.3919, 0.4649], ["O", 0.011, 0.9693, 0.0185], ["O", 0.7199, 0.5971, 0.4897], ["Hf", 0.4854, 0.7424, 0.7302], ["Hf", 0.8181, 0.7365, 0.822], ["Hf", 0.4108, 0.8034, 0.2694], ["O", 0.8613, 0.5297, 0.2671], ["Hf", 0.5501, 0.5248, 0.5498], ["O", 0.7898, 0.9026, 0.9341], ["Hf", 0.9605, 0.8579, 0.5937], ["O", 0.804, 0.9042, 0.7066], ["Al", 0.9395, 0.4114, 0.1882], ["O", 0.5889, 0.1631, 0.7103], ["O", 0.3237, 0.1618, 0.0687], ["O", 0.8408, 0.1329, 0.706], ["O", 0.5893, 0.7124, 0.3084], ["O", 0.1905, 0.6118, 0.024], ["O", 0.6449, 0.7139, 0.8809], ["Hf", 0.2531, 0.689, 0.4956], ["O", 0.2676, 0.7883, 0.164], ["O", 0.485, 0.1408, 0.4781], ["Hf", 0.775, 0.0146, 0.3375], ["O", 0.9581, 0.495, 0.5205], ["O", 0.1627, 0.594, 0.7482], ["O", 0.8766, 0.6958, 0.6507], ["O", 0.8568, 0.5505, 0.8356], ["O", 0.0783, 0.1361, 0.7868], ["O", 0.2379, 0.3937, 0.6022], ["Hf", 0.0752, 0.5603, 0.907], ["Hf", 0.5804, 0.2585, 0.3646], ["Hf", 0.8272, 0.5101, 0.6513], ["Al", 0.6692, 0.7581, 0.4456], ["O", 0.5179, 0.5984, 0.0928], ["O", 0.5484, 0.9479, 0.6701], ["O", 0.0147, 0.247, 0.5421], ["Hf", 0.2259, 0.2472, 0.2167], ["O", 0.4669, 0.3956, 0.9818], ["Hf", 0.2137, 0.2021, 0.9113], ["Hf", 0.6824, 0.5881, 0.1961], ["O", 0.3514, 0.2309, 0.7812], ["O", 0.8266, 0.7961, 0.3969], ["O", 0.3344, 0.0649, 0.625], ["O", 0.6803, 0.3626, 0.8611], ["O", 0.2851, 0.0244, 0.8674], ["O", 0.9247, 0.3619, 0.7586], ["O", 0.8866, 0.004, 0.4978], ["Hf", 0.7037, 0.0482, 0.6082], ["Hf", 0.585, 0.5223, 0.9149], ["O", 0.7195, 0.1662, 0.4583], ["O", 0.2307, 0.2371, 0.4263], ["O", 0.7467, 0.7458, 0.1108], ["Al", 0.6232, 0.3142, 0.7249], ["O", 0.5593, 0.0547, 0.9709], ["O", 0.6229, 0.5806, 0.7149], ["O", 0.9628, 0.7232, 0.9415], ["O", 0.1352, 0.5637, 0.385], ["Hf", 0.4431, 0.9601, 0.5018], ["Hf", 0.9151, 0.0172, 0.8544], ["O", 0.4305, 0.253, 0.2367], ["O", 0.4746, 0.3762, 0.4661], ["O", 0.316, 0.8447, 0.4298], ["O", 0.5358, 0.7512, 0.5441], ["O", 0.1924, 0.3905, 0.8833], ["O", 0.2667, 0.4378, 0.1932], ["Hf", 0.4821, 0.0782, 0.1483], ["O", 0.4736, 0.868, 0.8671], ["O", 0.0667, 0.7443, 0.4973], ["Hf", 0.3729, 0.2554, 0.5818], ["O", 0.8601, 0.2914, 0.1289], ["Hf", 0.0539, 0.1119, 0.4261], ["O", 0.0603, 0.3453, 0.2875], ["O", 0.6437, 0.9335, 0.456], ["O", 0.1028, 0.229, 0.0617], ["O", 0.113, 0.9782, 0.5499], ["O", 0.8471, 0.9674, 0.1786], ["Hf", 0.9448, 0.6446, 0.3915], ["Hf", 0.9647, 0.1231, 0.1278], ["Hf", 0.1962, 0.6307, 0.2017], ["Hf", 0.6139, 0.8617, 0.9938], ["O", 0.6035, 0.4236, 0.2629], ["Al", 0.9655, 0.2274, 0.6924], ["O", 0.6368, 0.1208, 0.2396], ["O", 0.3128, 0.8193, 0.6692], ["O", 0.4786, 0.3931, 0.6904], ["O", 0.419, 0.6037, 0.8386], ["O", 0.6992, 0.3866, 0.6034], ["Hf", 0.3092, 0.4743, 0.7638], ["O", 0.9841, 0.4621, 0.0392], ["Hf", 0.8487, 0.3652, 0.9471], ["O", 0.0369, 0.8941, 0.7609], ["O", 0.1307, 0.0932, 0.261]]}, "run_times": ["r²SCAN and HSE06 on the channel's crystal in our DFT code (8 atoms): 322 s on 16 vCPUs (Intel Xeon).", "melt, quench and vibrations of the glass with PET-MAD, 6 runs (103 atoms): 2,058 to 2,235 s each on 4 vCPUs (AMD EPYC).", "r²SCAN relaxation of the glass in our DFT code, 6 runs (103 atoms): 117 to 565 s each on 16 vCPUs (AMD EPYC, Intel Xeon).", "levels of the glass in our DFT code, once with HSE06 and twice with dielectric-dependent PBE0, 6 runs (103 atoms): 446 to 1,844 s each on 16 vCPUs (AMD EPYC, Intel Xeon).", "melt and quench of the insulator on the channel with PET-MAD, 10 runs (230 atoms): 615 to 1,079 s each on 16 vCPUs (AMD EPYC, Intel Xeon).", "r²SCAN relaxation of the stack in our DFT code, 10 runs (230 atoms): 261 to 886 s each on 16 vCPUs (AMD EPYC, Intel Xeon)."]}